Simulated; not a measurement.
{"formula": "YTaO4", "space_group": "P2_1/c", "property": "spin–orbit splittings at the band edges", "method": {"name": "r²SCAN with spin–orbit coupling", "program": "dft", "known_error": "In our tests on 11 semiconductors with no atom heavier than tellurium, r²SCAN's split-off energies were typically 5% under the measured ones (in Carrier and Wei, arXiv:cond-mat/0403409), while its gaps are usually too narrow, and its spin splittings have had only one test against measurement (Sakano et al., arXiv:1205.3005)."}, "notes": ["The bands, and so the gap, were made self-consistent with spin–orbit coupling, with no atom moved.", "The crystal has an inversion, which with time reversal keeps every level twofold, so no band's spins are split.", "Coordinates of k are in the reciprocal axes of the conventional cell.", "The remaining notes are on the crystal's structure and ground state.", "In a wide-gap oxide of Ti, V, Nb, Ta, Mo or W, the gap in r²SCAN is typically 0 to 15% below the measured edge of absorption, by our tests."], "caution": "The crystal's structure or ground state is in some doubt; see the notes after the results.", "structure": {"cell": {"a": 7.515, "b": 5.311, "c": 7.542, "beta": 98.26}, "sites": [["Y", "4e", 0.146, 0.2218, 0.3897], ["Ta", "4e", 0.336, 0.7295, 0.1856], ["O", "4e", 0.1112, 0.5127, 0.1705], ["O", "4e", 0.1743, 0.0014, 0.1195], ["O", "4e", 0.3317, 0.6278, 0.9365], ["O", "4e", 0.4336, 0.0976, 0.8097]], "relaxed_in": "r²SCAN", "starting_structure": "a calculated one from the Alexandria database"}, "values": {"r²SCAN_gap_without_the_coupling_eV": 4.32, "r²SCAN_gap_with_the_coupling_eV": 4.27, "valence_top_at": "near k = (0.33, 0, −0.25)", "conduction_bottom_at": "near k = (0.5, 0.46, 0)", "valence_spin_splitting_meV": 0, "valence_spin_splitting_coefficient_α_eV_Å": 0, "conduction_spin_splitting_meV": 0, "conduction_spin_splitting_coefficient_α_eV_Å": 0}, "measured": ["Measured on YTaO4 (phase not stated): optical gap 5.1 eV (absorbance spectrum).", "Measured on YTaO4 (P2/c): optical gap 5.1 eV (at an unstated temperature, from absorption and luminescence, on a powder)."], "ground_state": {"method": "r²SCAN", "program": "dft", "energy_above_hull_meV_per_atom": 21, "magnetic_order": "none"}, "notes_on_the_results": {"notes": ["Without the coupling, neither edge is a threefold level that lies clear of the other bands, so no split-off energy is given.", "The remaining notes are on the crystal's structure and ground state.", "The crystal lies 21 meV per atom above another structure of this formula, a measured one (COD 1535553) in space group P2/c."]}, "run_times": {"this_property": ["r²SCAN+SOC single point with band energies (24 atoms, 32 k-points, with a search for the band edges over many further k-points): 19 s on 16 vCPUs (AMD EPYC)."]}}